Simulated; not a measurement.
{"formula": "Ir2CuZn", "space_group": "C2/m", "property": "relaxed structure and formation energy", "method": {"name": "r²SCAN", "program": "our DFT code", "known_error": "On alloys and other crystals with few anions or none in our tests, it missed measured formation enthalpies by 0.05 eV per atom and volumes by 1.5% on average. Its competing phases and elements may have used any of our builds. Put on one zero, their energies agreed within 0.13 meV per atom in nine of ten, but about one magnetic run in fifty ended in another state."}, "notes": ["A learned potential took the relaxation's first steps, and DFT finished it. No distortion of lower symmetry was looked for, except any that an order of spins or orbitals brings, so the crystal may be unstable against one.", "The values with spin–orbit coupling rest on a further run, with no atom moved. All the others leave it out. In our tests on six compounds, our DFT code and VASP differed by 0.01 eV per atom on average in the coupling's effect on the formation energy.", "The hull is built from a list of measured and predicted phases of these elements, in the same method. Most of those were relaxed by a learned potential and then loosely by DFT, which in a few left the potential's cell as it was.", "In our tests the cohesive energies of 22 transition metals missed by 0.4 eV per atom on average, and a compound carries its elements' errors in proportion.", "The states at the Fermi level are averaged over about 0.1 eV.", "The formation energy is relative to fcc Ir, fcc Cu and hcp Zn.", "Our list of phases has no other structure of this formula, so none was compared."], "caution": "Some of these results are doubtful; see the notes after them.", "values": {"formation_energy_eV_per_atom": -0.065, "energy_above_hull_meV_per_atom": 56, "cohesive_energy_eV_per_atom": 4.97, "band_gap_eV": 0.0, "states_at_fermi_level_per_eV_per_atom": 0.86, "unenhanced_sommerfeld_coefficient_mJ_per_K2_per_mol_of_atoms": 2.02, "density_g_per_cm3": 15.82, "volume_Å3_per_atom": 13.47, "magnetic_order": "none", "formation_energy_with_spin_orbit_eV_per_atom": -0.084, "band_gap_with_spin_orbit_eV": 0.0, "states_at_fermi_level_with_spin_orbit_per_eV_per_atom": 0.61, "dimensions_of_bonding": 3, "is_polar": false, "nearest_neighbours_Å": {"Ir–Cu": 2.62, "Ir–Zn": 2.62}, "neighbours": {"Ir": "3 Cu (1 at 2.62 and 2 at 2.63 Å), 3 Zn (2 at 2.62 and 1 at 2.65 Å) and 6 Ir (2 at 2.70, 2 at 2.72 and 2 at 2.73 Å) [cuboctahedron]", "Cu": "6 Ir (2 at 2.62 and 4 at 2.63 Å), 4 Zn at 2.72 Å and 2 Cu at 2.72 Å [cuboctahedron]", "Zn": "6 Ir (4 at 2.62 and 2 at 2.65 Å), 4 Cu at 2.72 Å and 2 Zn at 2.72 Å [cuboctahedron]"}, "lowest_mixture_of_other_formulas": [{"formula": "Ir3Zn", "space_group": "Imm2", "share_of_atoms": 0.5, "formation_energy_eV_per_atom": -0.122, "structure_is_from": "OQMD"}, {"formula": "IrZn", "space_group": "C2/m", "share_of_atoms": 0.25, "formation_energy_eV_per_atom": -0.24, "structure_is_from": "OQMD"}, {"formula": "Cu", "share_of_atoms": 0.25}], "energy_above_that_mixture_meV_per_atom": 56}, "structure": {"cell": {"a": 8.576, "b": 2.723, "c": 4.7, "beta": 100.86}, "sites": [["Ir", "4i", 0.2489, 0, 0.7519], ["Cu", "2a", 0, 0, 0], ["Zn", "2d", 0, 0.5, 0.5]], "relaxed_in": "r²SCAN", "before_relaxation": {"source": "a calculated one from the Alexandria database", "space_group": "C2/m", "cell": {"a": 8.714, "b": 2.744, "c": 4.73, "beta": 100.77}, "sites": [["Ir", "4i", 0.2492, 0, 0.7526], ["Cu", "2a", 0, 0, 0], ["Zn", "2d", 0, 0.5, 0.5]]}}, "notes_on_the_results": {"notes": ["No lower state came from starting with parallel or opposed spins.", "Spin–orbit coupling's change in the states at the Fermi level is so large that it may come from a sharp peak in the density of states, and is then unreliable."]}, "run_times": {"relaxation_and_ground_state": ["The learned potential PET-MAD, first guess at the structure, which DFT may not use (4 atoms): 14 s on 4 vCPUs (AMD EPYC).", "Our DFT code, r²SCAN single point, 10 runs: from 8 s (4 atoms, 640 k-points, light settings) to 23 s (8 atoms, 324 k-points, spin-polarised, light settings) on 4 vCPUs (AMD EPYC), summing to 2.6 min.", "Our DFT code, r²SCAN single point (8 atoms, 320 k-points, spin-polarised, light settings): 11 s on 16 vCPUs (AMD EPYC).", "Our DFT code, r²SCAN relaxation, 2 runs (4 atoms): 10 s (768 k-points, 6 steps) and 27 s (3,960 k-points, 5 steps) on 16 vCPUs (AMD EPYC).", "Our DFT code, r²SCAN single point with band energies (4 atoms, 784 k-points, bands at 1,059 k-points): 11 s on 16 vCPUs (AMD EPYC).", "Our DFT code, r²SCAN single point with density of states (4 atoms, 2,940 k-points): 12 s on 16 vCPUs (AMD EPYC).", "Our DFT code, r²SCAN+SOC single point with density of states (4 atoms, 2,940 k-points): 39 s on 16 vCPUs (AMD EPYC).", "Together these used 41 vCPU-minutes."]}}